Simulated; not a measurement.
{"formula": "BiSnSbO6", "space_group": "P-31c", "property": "point defect", "of": {"defect": "Si on Sb's site"}, "method": {"name": "r²SCAN supercell at one k-point, searched from several starting structures in PBEsol, relaxed in VASP, given its energies by single points in our DFT code, corrected for its size, and set against HSE06's band edges", "program": "VASP 6.6.1 for the supercells' structures, with our DFT code for their energies, our DFT code for the band edges and the permittivity, and pydefect 0.10.1 for the correction", "known_error": "Twenty-four acceptors' levels were 0.26 eV from measured ones on average, and mostly too deep, and localised holes were up to 0.8 eV too deep; formation energies were 0.5 eV off for Schottky and Frenkel pairs, nearly all in halides, and a like calculation of neutral oxygen vacancies was 0.8 eV off. All those tests but the oxygen vacancies' had VASP's energies for the supercells, and not our DFT code's. The cells weren't relaxed again in our DFT code, which would usually change the energies only slightly. A capture's relaxation and emission peak are more sensitive to that."}, "notes": ["Charges from +1 to −1 were calculated, in a supercell of 72 atoms whose images lie 9.9 Å apart. There, at one mean-value k-point, away from Γ, VASP relaxed eleven defect structures with PBEsol, and then, with r²SCAN, the best at each charge that the defect held. A relaxation stops, often at its first step in the second functional, once it is predicted to gain under 4 meV more in the first or 8 meV in the second, and that gain is counted. One that runs out of steps may have up to 50 meV left. The size correction (after Kumagai and Oba) uses a static permittivity of 23 to 24 by axis.", "Only the nearest neighbours are listed, so longer bonds may be left out. In such a compound of Bi, HSE06's gap may be too wide as well as too narrow, and the levels' depths err with it. The edges' error also passes into the formation energies of charged states, and of those with a shallow or localised carrier.", "The remaining notes are on the crystal's structure and ground state.", "With spin–orbit coupling a gap in r²SCAN is usually too narrow, so it needn't be nearer the real one than the gap without."], "structure": {"cell": {"a": 5.359, "c": 9.925}, "sites": [["Bi", "2b", 0, 0, 0], ["Sn", "2c", "1/3", "2/3", 0.25], ["Sb", "2d", "2/3", "1/3", 0.25], ["O", "12i", 0.0104, 0.3699, 0.6395]], "relaxed_in": "r²SCAN", "starting_structure": "a calculated one from the Alexandria database"}, "values": {"host_band_gap_eV": 3.44, "stable_charges": [0, -1], "further_charges_may_be_stable": true, "transition_levels": [{"charges": "0/-1", "above_valence_band_eV": 0.57, "below_conduction_band_eV": 2.87, "kind": "hole localised at the defect"}], "formation_energy_with_fermi_level_at_valence_band_top_eV": {"+1": 3.24, "0": 2.42, "-1": 3.0}, "formation_energy_with_fermi_level_in_mid_gap_eV": 1.28, "growth_for_these_energies": {"favours_the_defect": "most", "chemical_potentials_from_elements_at_0_K_eV": {"Si": -6.86, "Sb": -2.79}, "in_equilibrium_with": ["the phases into which the crystal would decompose, in its place", "O₂ gas at 1000 K and 1 bar", "solid BiSbO₄ from the Materials Project", "solid SiO₂ from the Materials Project", "solid Bi₄Si₃O₁₂ from the Materials Project"]}, "unpaired_electrons": {"0": 1, "-1": 0}, "capture_of_a_carrier": {"charge_before": 0, "captures": "electron", "zero_phonon_line_eV": 2.87, "relaxation_energy_eV": 1.31, "mean_phonon_energy_meV": 59, "huang_rhys_factor": 22.3, "classical_barrier_to_nonradiative_capture_eV": 0.46, "emission_peak_if_radiative_eV": 1.56, "emission_width_at_300_K_eV": 0.73}}, "ground_state": {"method": "r²SCAN", "program": "our DFT code", "energy_above_hull_meV_per_atom": 29, "magnetic_order": "none"}, "notes_on_the_results": {"notes": ["Aligned by the mean electrostatic potential, HSE06's valence-band top lies 0.48 eV below r²SCAN's, and its conduction-band bottom 0.21 eV above r²SCAN's, whose gap is 2.75 eV with the supercell's settings. These values leave out spin–orbit coupling, which narrows the ground state's gap by 0.38 eV. Unless it is said below, a deep level stays put while those edges move, so its depth changes by that edge's shift.", "The formation energies and levels are from single points in our DFT code with r²SCAN, at the same k-point, on the structures that VASP relaxed: the perfect cell's and the defect's at charges of +1, 0 and −1, and also as the trapped hole distorts it. The elements' energies are our DFT code's too, as the chemical potentials are. The structures, the spins, the orbitals that decide which states count and the relaxation that follows a capture are VASP's. So are r²SCAN's own gap and band edges above.", "At the level (0/−1) the hole is localised on a pair of O that were 2.62 Å apart. Its energy is taken from the orbital that it empties, in the distorted cell with that orbital filled, since r²SCAN would spread it out, and moves with the valence-band top from r²SCAN to HSE06. It isn't known whether the defect can turn positive, since no starting structure put a second hole into the first one's distortion.", "At a charge of −1, it has 6 O at 1.82 Å, where Sb had 6 O at 1.99 Å. At a charge of 0 the defect has the localised hole. It is shared by two O, which close from 2.62 to 2.30 Å and hold 47% of its orbital each.", "These energies put the crystal 29 meV per atom above its competing phases of other formulas, which is within the functional's error, so it is taken as level with them, which narrows the chemical potentials' range or fixes them.", "At a charge of 0 the defect can capture an electron from the conduction-band bottom, which frees 2.87 eV. The atoms then move, by 4.6 amu^½ Å in mass-weighted distance, and give 1.31 eV to phonons, so the emission peaks at 1.56 eV. Of that relaxation, 0.36 eV is the correction for the cell's size, mostly for the ions' polarisation beyond it. The motion and its forces are only those within the cell. By the forces that set off that motion, the phonons' mean energy is 59 meV, and so the Huang–Rhys factor is 22. That makes the band 0.66 eV wide at half its height in the cold, and 0.73 eV at 300 K. The two states' parabolas cross 0.46 eV up, which is the classical barrier to capture without light. Any error in HSE06's gap passes into these energies. Stiff modes rule the phonons' mean energy, so the Huang–Rhys factor is a lower bound. In our tests in GaN, this method's emission peaks were 0.15 to 0.9 eV too low.", "O₂ is taken as no richer than at 1000 K and 1 bar, and all else is at 0 K. With the Fermi level less than 0.45 eV below the conduction-band bottom its energy is below zero, so it would form until it had pushed the Fermi level back.", "The remaining notes are on the crystal's structure and ground state.", "Without spin–orbit coupling, a wide gap in r²SCAN of an oxide of Bi is typically within about 10% of the measured edge of absorption."]}, "run_times": {"this_property": ["Our DFT code, r²SCAN single point, 6 runs: from 13 s (18 atoms, 48 k-points) to 51 s (72 atoms, 1 k-point, spin-polarised) on 4 vCPUs, summing to 3.0 min.", "Our DFT code, HSE06 single point (18 atoms, 48 k-points): 42 s on 16 vCPUs (AMD EPYC).", "Our DFT code, r²SCAN single point with band energies (18 atoms, 75 k-points, bands at 4 k-points): 10 s on 4 vCPUs (AMD EPYC).", "Our DFT code, r²SCAN DFPT Γ-point phonons, permittivity and Born charges with their ground state (18 atoms, 48 k-points, further k-points of its own for the field's response): 47 s on 16 vCPUs (AMD EPYC).", "pydefect, finite-size charge corrections, 16 runs: 2 to 4 s each on 4 vCPUs, summing to 39 s.", "Our DFT code, r²SCAN single point with band energies (18 atoms, 75 k-points, bands at 14 k-points): 11 s on 4 vCPUs (Intel Xeon).", "Its runs, timed or not, include those on the perfect crystal, and any on an element, but not those behind its hull of competing phases."]}}